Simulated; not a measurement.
{"formula": "Sr8N4S", "space_group": "F-43m", "property": "phonon spectrum", "method": {"name": "harmonic phonons by finite displacements in r²SCAN+rVV10", "program": "The DFT code for the forces and phonopy 4.13 for the interpolation, with our own scripts for the force constants and sums", "known_error": "In our tests of r²SCAN on insulators without moments, the highest optical frequency at Γ, without any longitudinal shift, was typically 1.3% from the measured one (91 crystals) and the entropy at 298 K 1.2% (62), with nine in ten within about 6 and 4%, but one soft polar mode was 30% too low."}, "notes": ["The force constants are from frozen waves at 3 distinct wavevectors, on a superlattice that is at least 15 Å across.", "The LO–TO splitting is from Born charges and ε∞ found by perturbation theory with r²SCAN.", "The sums over the modes are given whether or not the crystal survives to each temperature, and leave out anharmonicity and thermal expansion.", "An instability between the calculated wavevectors could be missed, as could a weak one to a uniform strain.", "The Debye temperature is that of a Debye spectrum with the same mean frequency, and can lie far from the usual one, which rests on the sound waves.", "The dispersion's lines are in the reciprocal axes of the conventional cell, and run from Γ up to the wave that doubles the primitive cell. A point with * is interpolated, which is least sure for the lowest branches, and can make a real mode imaginary. At ζ = 0 the longitudinal modes have their shift for that direction."], "caution": "The crystal's structure or ground state is in some doubt; see the notes after the results.", "values": {"has_imaginary_modes": false, "highest_frequency_cm-1": 427, "optical_frequencies_at_gamma_cm-1": [83, 83, 83, 84, 84, 84, 88, 88, 88, 101, 101, 112, 112, 112, 150, 150, 169, 169, 169, 186, 220, 227, 227, 227, 248, 248, 248, 271, 271, 271, 271, 271, 369, 369, 369, 427], "frequencies_at_zone_boundary_cm-1": {"L": [30, 30, 65, 65, 78, 88, 88, 93, 95, 98, 98, 108, 113, 113, 121, 121, 128, 140, 140, 142, 161, 161, 180, 185, 227, 247, 247, 250, 250, 263, 269, 269, 302, 302, 341, 341, 358, 399, 417], "X": [42, 42, 70, 70, 84, 86, 89, 92, 92, 103, 103, 108, 120, 120, 126, 127, 133, 136, 137, 148, 148, 150, 171, 178, 242, 250, 250, 251, 251, 252, 262, 309, 309, 323, 336, 336, 351, 395, 396]}, "dispersion_cm-1": {"(ζ, 0, 0)": {"ζ = 0": [0, 0, 0, 83, 83, 84, 84, 84, 86, 88, 88, 88, 101, 101, 112, 112, 112, 150, 150, 169, 169, 170, 186, 220, 227, 227, 227, 248, 248, 249, 271, 271, 271, 271, 327, 369, 369, 401, 427], "ζ = 1/2*": [30, 30, 52, 73, 73, 85, 86, 88, 88, 98, 98, 100, 110, 114, 114, 115, 120, 143, 146, 160, 160, 163, 182, 199, 232, 242, 242, 250, 250, 257, 264, 281, 281, 289, 350, 358, 358, 385, 421], "ζ = 1": [42, 42, 70, 70, 84, 86, 89, 92, 92, 103, 103, 108, 120, 120, 126, 127, 133, 136, 137, 148, 148, 150, 171, 178, 242, 250, 250, 251, 251, 252, 262, 309, 309, 323, 336, 336, 351, 395, 396]}, "(ζ, ζ, 0)": {"ζ = 0": [0, 0, 0, 83, 83, 84, 84, 84, 86, 88, 88, 88, 101, 101, 112, 112, 112, 150, 150, 169, 169, 170, 186, 220, 227, 227, 227, 248, 248, 249, 271, 271, 271, 271, 327, 369, 369, 401, 427], "ζ = 1/2*": [27, 52, 64, 66, 78, 80, 90, 92, 94, 95, 98, 103, 112, 118, 120, 122, 126, 140, 142, 149, 155, 161, 179, 186, 230, 244, 250, 250, 257, 262, 267, 274, 288, 302, 342, 351, 364, 388, 415], "ζ = 1": [42, 42, 70, 70, 84, 86, 89, 92, 92, 103, 103, 108, 120, 120, 126, 127, 133, 136, 137, 148, 148, 150, 171, 178, 242, 250, 250, 251, 251, 252, 262, 309, 309, 323, 336, 336, 351, 395, 396]}, "(ζ, ζ, ζ)": {"ζ = 0": [0, 0, 0, 83, 83, 84, 84, 84, 86, 88, 88, 88, 101, 101, 112, 112, 112, 150, 150, 169, 169, 170, 186, 220, 227, 227, 227, 248, 248, 249, 271, 271, 271, 271, 327, 369, 369, 401, 427], "ζ = 1/4*": [19, 19, 55, 73, 73, 80, 87, 87, 93, 94, 94, 100, 109, 109, 114, 114, 119, 146, 146, 160, 165, 165, 183, 203, 227, 240, 240, 249, 249, 257, 270, 270, 280, 280, 341, 359, 359, 400, 423], "ζ = 1/2": [30, 30, 65, 65, 78, 88, 88, 93, 95, 98, 98, 108, 113, 113, 121, 121, 128, 140, 140, 142, 161, 161, 180, 185, 227, 247, 247, 250, 250, 263, 269, 269, 302, 302, 341, 341, 358, 399, 417]}}, "density_of_states": {"bin_width_cm-1": 25, "percent_of_modes": [1, 4, 6, 17, 13, 11, 6, 4, 0, 8, 11, 4, 3, 4, 3, 3, 2, 0]}, "mean_frequency_cm-1": 183, "mean_frequency_by_element_cm-1": {"Sr": 122, "N": 300, "S": 201}, "debye_temperature_of_the_mean_frequency_K": 351, "widest_gap_cm-1": 7, "branch_groups": [{"branches": 24, "range_cm-1": [0, 220], "kinetic_energy_percent": {"Sr": 93}}, {"branches": 15, "range_cm-1": [227, 427], "kinetic_energy_percent": {"N": 77, "S": 13, "Sr": 11}}], "zero_point_energy_meV_per_atom": 34.0, "vibrational_free_energy_meV_per_atom": {"50 K": 33, "100 K": 29, "200 K": 10, "298 K": -20, "600 K": -154, "1000 K": -390}, "vibrational_entropy_J_per_K_mol_atoms": {"50 K": 4.2, "100 K": 12.0, "200 K": 24.7, "298 K": 33.5, "600 K": 50.2, "1000 K": 62.8}, "isochoric_heat_capacity_J_per_K_mol_atoms": {"50 K": 7.6, "100 K": 15.0, "200 K": 21.1, "298 K": 23.0, "600 K": 24.4, "1000 K": 24.8}, "isochoric_specific_heat_at_298_K_J_per_g_K": 0.379, "mean_on_site_force_constant_N_per_m": {"Sr": 93, "N": 79, "S": 89}, "rms_displacement_along_one_axis_at_298_K_Å": {"Sr": 0.119, "N": 0.124, "S": 0.144}, "rms_displacement_along_one_axis_at_0_K_Å": {"Sr": 0.045, "N": 0.068, "S": 0.061}}, "structure": {"cell": {"a": 11.255}, "sites": [["Sr", "16e", 0.1434, 0.1434, 0.1434], ["Sr", "16e", 0.6088, 0.6088, 0.6088], ["N", "16e", 0.3766, 0.3766, 0.3766], ["S", "4a", 0, 0, 0]], "relaxed_in": "r²SCAN+rVV10", "starting_structure": "a calculated one from the Alexandria database"}, "ground_state": {"method": "r²SCAN+rVV10", "program": "dft", "energy_above_hull_meV_per_atom": 70, "magnetic_order": "none"}, "notes_on_the_results": {"notes": ["The optical frequencies at Γ are without the shift of the longitudinal modes, which takes none above the highest.", "The zone's boundary is listed only where a wave doubles the cell. The softest mode there has 87% of its kinetic energy on Sr, and moves the atoms mostly across the wavevector.", "The remaining notes are on the crystal's structure and ground state.", "At its size, the gap in r²SCAN+rVV10 is typically 20 to 40% too narrow, by our tests, and can be under half the real one."]}, "run_times": {"this_property": ["r²SCAN+rVV10 single point (13 atoms, 6×6×6 k-mesh): 21 s on 4 vCPUs (Intel Xeon).", "r²SCAN+rVV10 single point, 23 runs: from 15 s (13 atoms, 6×6×6 k-mesh) to 82 s (26 atoms, 108 k-points) on 16 vCPUs, summing to 18 min.", "r²SCAN DFPT permittivity and Born charges with their ground state (13 atoms, 4×4×4 k-mesh, 6×6×6 k-mesh for the density and further k-points of its own for the field's response): 29 s on 16 vCPUs (AMD EPYC).", "phonopy, phonon spectrum and thermal properties from given force constants (13 atoms): 3 s on 4 vCPUs (AMD EPYC).", "phonopy, phonon density of states from given force constants (13 atoms): 2 s on 4 vCPUs (AMD EPYC).", "phonopy, phonon dispersion from given force constants (13 atoms): 2 s on 4 vCPUs (AMD EPYC).", "Together these used 5.1 vCPU-hours."]}}